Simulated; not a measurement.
{"series": "Ions by the loss of Cp from TiCpClₙ, in the gas", "what_changes": "the number of Cl ligands, n", "about": "These values are gathered from the members' own records, and the series may have further members that aren't given here. A pair of members is compared in the methods that have both. The methods disagree on it if two put it in opposite orders, each by more than any stated margin, and it's otherwise too close to tell if one is within that margin. Signs are counted likewise. A percentage is null where the mean size is within the margin. Agreement between methods doesn't show that they're right.", "quantities": [{"quantity": "the threshold at 0 K of dissociative attachment, with the electron on what is lost, in eV", "methods_and_checks": ["A threshold is the least energy that an electron has to bring for the parts at rest, with no barrier or resonance calculated, and a negative one means that the step gives out energy. Single points in PySCF, in a triple-zeta basis with diffuse functions (quadruple zeta for CCSD(T)), on ωB97X-D3(BJ) structures, with a shared spin–orbit shift and, unless the value is vertical, zero-point energy. A member may never have been made. Each ion has the lowest form that any start reached. Other isomers weren't searched for, and may lie lower. Thresholds of attachment aren't checked against measurements."], "members": [{"member": "e⁻ + TiCp → Ti + Cp⁻", "note": "The methods disagree on the spin of Ti: the quintet is lower in r²SCAN-D4, by up to 0.37 eV. The relaxed Ti is taken as the triplet in every method. The doublet of TiCp lies too close to its quartet to be sure of its spin.", "ωB97M-V": 1.6, "PBE0-D3(BJ)": 2.06, "r²SCAN-D4": 2.38, "B2GP-PLYP-D3(BJ)": 1.66, "CCSD(T)": 1.79}, {"member": "e⁻ + TiCpCl → TiCl + Cp⁻", "ωB97M-V": 2.81, "PBE0-D3(BJ)": 2.79, "r²SCAN-D4": 2.75, "B2GP-PLYP-D3(BJ)": 2.88, "CCSD(T)": 3.07}, {"member": "e⁻ + TiCpCl2 → TiCl2 + Cp⁻", "ωB97M-V": 2.16, "PBE0-D3(BJ)": 2.27, "r²SCAN-D4": 2.36, "B2GP-PLYP-D3(BJ)": 2.31, "CCSD(T)": 2.48}, {"member": "e⁻ + TiCpCl3 → TiCl3 + Cp⁻", "ωB97M-V": 1.17, "PBE0-D3(BJ)": 1.36, "r²SCAN-D4": 1.52, "B2GP-PLYP-D3(BJ)": 1.68}], "agreement": {"margin": 0.05, "all methods": {"on_each_member's_sign": {"agree": 4, "disagree": 0}, "on_each_pair's_order": {"agree": 4, "disagree": 0, "too_close_to_tell": 2}}, "PBE0-D3(BJ) against ωB97M-V": {"on_each_member's_sign": {"agree": 4, "disagree": 0}, "on_each_pair's_order": {"agree": 6, "disagree": 0}, "mean_difference": 0.185, "mean_absolute_difference_as_percent_of_the_mean_size": 10.1, "mean_absolute_difference_in_changes_between_members_as_percent_of_their_mean_size": 27.7}, "r²SCAN-D4 against ωB97M-V": {"on_each_member's_sign": {"agree": 4, "disagree": 0}, "on_each_pair's_order": {"agree": 5, "disagree": 0, "too_close_to_tell": 1}, "mean_difference": 0.317, "mean_absolute_difference_as_percent_of_the_mean_size": 18.0, "mean_absolute_difference_in_changes_between_members_as_percent_of_their_mean_size": 48.7}, "B2GP-PLYP-D3(BJ) against ωB97M-V": {"on_each_member's_sign": {"agree": 4, "disagree": 0}, "on_each_pair's_order": {"agree": 5, "disagree": 0, "too_close_to_tell": 1}, "mean_difference": 0.197, "mean_absolute_difference_as_percent_of_the_mean_size": 10.2, "mean_absolute_difference_in_changes_between_members_as_percent_of_their_mean_size": 26.1}, "CCSD(T) against ωB97M-V": {"on_each_member's_sign": {"agree": 3, "disagree": 0}, "on_each_pair's_order": {"agree": 3, "disagree": 0}, "mean_difference": 0.257, "mean_absolute_difference_as_percent_of_the_mean_size": 11.7, "mean_absolute_difference_in_changes_between_members_as_percent_of_their_mean_size": 10.7}}}, {"quantity": "the threshold at 0 K of dissociative ionisation, in eV", "methods_and_checks": ["A threshold is the least energy that an electron has to bring for the parts at rest, with no barrier or resonance calculated, and a negative one means that the step gives out energy. Single points in PySCF, in a triple-zeta basis with diffuse functions (quadruple zeta for CCSD(T)), on ωB97X-D3(BJ) structures, with a shared spin–orbit shift and, unless the value is vertical, zero-point energy. A member may never have been made. Each ion has the lowest form that any start reached. Other isomers weren't searched for, and may lie lower. The check that follows covers only the members that are marked as within it. On 16 measured thresholds of dissociative ionisation (of halomethanes, three hydrides and three carbonyls), ωB97M-V is off by a mean of 0.25 eV (2.1%), which passes the limit of 3% that was set beforehand, as do its trends."], "members": [{"member": "e⁻ + TiCp → Ti⁺ + Cp + 2 e⁻", "note": "ωB97M-V is 0.70 eV from CCSD(T) for this value, so the main value is unsure. The doublet of TiCp lies too close to its quartet to be sure of its spin.", "ωB97M-V": 9.98, "PBE0-D3(BJ)": 10.2, "r²SCAN-D4": 10.18, "B2GP-PLYP-D3(BJ)": 10.31, "CCSD(T)": 10.68}, {"member": "e⁻ + TiCpCl → TiCl⁺ + Cp + 2 e⁻", "note": "ωB97M-V is 0.38 eV from CCSD(T) for this value, so the main value is unsure.", "ωB97M-V": 11.51, "PBE0-D3(BJ)": 11.58, "r²SCAN-D4": 11.62, "B2GP-PLYP-D3(BJ)": 11.67, "CCSD(T)": 11.89}, {"member": "e⁻ + TiCpCl3 → TiCl3⁺ + Cp + 2 e⁻", "ωB97M-V": 12.13, "PBE0-D3(BJ)": 12.06, "r²SCAN-D4": 11.88, "B2GP-PLYP-D3(BJ)": 12.28}], "agreement": {"margin": 0.05, "all methods": {"on_each_member's_sign": {"agree": 3, "disagree": 0}, "on_each_pair's_order": {"agree": 3, "disagree": 0}}, "PBE0-D3(BJ) against ωB97M-V": {"on_each_member's_sign": {"agree": 3, "disagree": 0}, "on_each_pair's_order": {"agree": 3, "disagree": 0}, "mean_difference": 0.0733, "mean_absolute_difference_as_percent_of_the_mean_size": 1.1, "mean_absolute_difference_in_changes_between_members_as_percent_of_their_mean_size": 13.5}, "r²SCAN-D4 against ωB97M-V": {"on_each_member's_sign": {"agree": 3, "disagree": 0}, "on_each_pair's_order": {"agree": 3, "disagree": 0}, "mean_difference": 0.02, "mean_absolute_difference_as_percent_of_the_mean_size": 1.7, "mean_absolute_difference_in_changes_between_members_as_percent_of_their_mean_size": 20.9}, "B2GP-PLYP-D3(BJ) against ωB97M-V": {"on_each_member's_sign": {"agree": 3, "disagree": 0}, "on_each_pair's_order": {"agree": 3, "disagree": 0}, "mean_difference": 0.213, "mean_absolute_difference_as_percent_of_the_mean_size": 1.9, "mean_absolute_difference_in_changes_between_members_as_percent_of_their_mean_size": 8.4}, "CCSD(T) against ωB97M-V": {"on_each_member's_sign": {"agree": 2, "disagree": 0}, "on_each_pair's_order": {"agree": 1, "disagree": 0}, "mean_difference": 0.54, "mean_absolute_difference_as_percent_of_the_mean_size": 5.0, "mean_absolute_difference_in_changes_between_members_as_percent_of_their_mean_size": 20.9}}}, {"quantity": "the threshold at 0 K of dissociative attachment, with the electron on what remains, in eV", "methods_and_checks": ["A threshold is the least energy that an electron has to bring for the parts at rest, with no barrier or resonance calculated, and a negative one means that the step gives out energy. Single points in PySCF, in a triple-zeta basis with diffuse functions (quadruple zeta for CCSD(T)), on ωB97X-D3(BJ) structures, with a shared spin–orbit shift and, unless the value is vertical, zero-point energy. A member may never have been made. Each ion has the lowest form that any start reached. Other isomers weren't searched for, and may lie lower. Thresholds of attachment aren't checked against measurements."], "members": [{"member": "e⁻ + TiCp → Ti⁻ + Cp", "note": "ωB97M-V is 0.37 eV from CCSD(T) for this value, so the main value is unsure. The doublet of TiCp lies too close to its quartet to be sure of its spin.", "ωB97M-V": 3.33, "PBE0-D3(BJ)": 3.4, "r²SCAN-D4": 3.24, "B2GP-PLYP-D3(BJ)": 3.61, "CCSD(T)": 3.7}, {"member": "e⁻ + TiCpCl → TiCl⁻ + Cp", "ωB97M-V": 3.43, "PBE0-D3(BJ)": 3.55, "r²SCAN-D4": 3.56, "B2GP-PLYP-D3(BJ)": 3.58, "CCSD(T)": 3.6}, {"member": "e⁻ + TiCpCl3 → TiCl3⁻ + Cp", "ωB97M-V": 0.77, "PBE0-D3(BJ)": 1.05, "r²SCAN-D4": 1.37, "B2GP-PLYP-D3(BJ)": 1.52}], "agreement": {"margin": 0.05, "all methods": {"on_each_member's_sign": {"agree": 3, "disagree": 0}, "on_each_pair's_order": {"agree": 2, "disagree": 1}}, "PBE0-D3(BJ) against ωB97M-V": {"on_each_member's_sign": {"agree": 3, "disagree": 0}, "on_each_pair's_order": {"agree": 3, "disagree": 0}, "mean_difference": 0.157, "mean_absolute_difference_as_percent_of_the_mean_size": 6.2, "mean_absolute_difference_in_changes_between_members_as_percent_of_their_mean_size": 7.9}, "r²SCAN-D4 against ωB97M-V": {"on_each_member's_sign": {"agree": 3, "disagree": 0}, "on_each_pair's_order": {"agree": 3, "disagree": 0}, "mean_difference": 0.213, "mean_absolute_difference_as_percent_of_the_mean_size": 10.9, "mean_absolute_difference_in_changes_between_members_as_percent_of_their_mean_size": 25.9}, "B2GP-PLYP-D3(BJ) against ωB97M-V": {"on_each_member's_sign": {"agree": 3, "disagree": 0}, "on_each_pair's_order": {"agree": 2, "disagree": 0, "too_close_to_tell": 1}, "mean_difference": 0.393, "mean_absolute_difference_as_percent_of_the_mean_size": 15.7, "mean_absolute_difference_in_changes_between_members_as_percent_of_their_mean_size": 22.6}, "CCSD(T) against ωB97M-V": {"on_each_member's_sign": {"agree": 2, "disagree": 0}, "on_each_pair's_order": {"agree": 0, "disagree": 1}, "mean_difference": 0.27, "mean_absolute_difference_as_percent_of_the_mean_size": 8.0, "mean_absolute_difference_in_changes_between_members_as_percent_of_their_mean_size": 200.0}}}]}